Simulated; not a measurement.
{"formula": "HgInNpI6", "space_group": "P312", "property": "Bader charges", "method": {"name": "r²SCAN+U (U = 1 eV on Np), with Bader's analysis of the density", "program": "our DFT code", "known_error": "In our tests on over 100 crystals, our DFT code's and VASP's mean charges of an element differed by 0.01 e in the median, and by about 0.3 e at most, in perchlorates, where our DFT code's match a calculation with all the electrons."}, "notes": ["A Bader charge is not an oxidation state: in a salt it's usually smaller, and in an alloy it also counts how the atoms share the space.", "Our own script averages the atoms' charges, and gives any maximum of the density on a bond between two like atoms of a non-metal or metalloid to those atoms.", "The values leave out spin–orbit coupling.", "The remaining notes are on the crystal's structure and ground state.", "The ground state's moments on neptunium are the spins alone, without the orbital moments that spin–orbit coupling brings. The real moments on neptunium, and their order, may be quite different, or they may vanish.", "With spin–orbit coupling a gap in r²SCAN+U is usually too narrow, so it needn't be nearer the real one than the gap without.", "r²SCAN+U can choose the wrong magnetic order, or give one to a crystal that really has none."], "caution": "The crystal's structure or ground state is in some doubt; see the notes after the results.", "structure": {"cell": {"a": 7.679, "c": 9.245}, "sites": [["Hg", "1a", 0, 0, 0], ["In", "1d", "1/3", "2/3", 0.5], ["Np", "1f", "2/3", "1/3", 0.5], ["I", "6l", 0.0191, 0.3604, 0.3112]], "relaxed_in": "r²SCAN+U (U = 1 eV on Np)", "starting_structure": "a calculated one from the Alexandria database"}, "values": {"mean_charges_e": {"Hg": 0.0, "In": 1.23, "Np": 1.86, "I": -0.51}, "mean_basin_volumes_Å3": {"Hg": 47.5, "In": 18.0, "Np": 23.7, "I": 51.0}}, "ground_state": {"method": "r²SCAN+U", "program": "our DFT code", "energy_above_hull_meV_per_atom": 62, "magnetic_order": "ferromagnetic", "kind_of_order_is_decided_in_this_method": false}, "notes_on_the_results": {"notes": ["The basins leave out 16% of the cell, where the density is under 0.001 electrons per bohr³.", "The remaining notes are on the crystal's structure and ground state.", "The magnetic order is undecided, since the lowest states are too close to rank with confidence. The spins lie 7.6 Å or more apart and hardly couple, so they would be paramagnetic at all but the lowest temperatures.", "The gap depends on the order: in r²SCAN+U and on the same k-points, another state, with opposed spins and no net moment, has a gap that is 0.07 eV wider.", "An order of the f orbitals strains the crystal by up to 0.9% and shifts atoms by up to 0.04 Å, which is averaged out in the structure that is given."]}, "run_times": {"this_property": ["Our DFT code, r²SCAN+U single point with Bader charges (9 atoms, 84 k-points, spin-polarised): 80 s on 16 vCPUs (Intel Xeon)."]}}